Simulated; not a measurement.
{"series": "Guests making the same hops into vacancies of amorphous WN, in which only the guest changes", "guest": "B", "host": "amorphous WN", "what": "One B atom on a site of W, hopping into a vacancy of that site's element beside it. A real glass needn't diffuse by vacancies, which can close up, above all when it's warm.", "method": "Plane-wave PAW DFT in our DFT code, in neutral cells at the host's own lattice, with a Gaussian smearing of 0.1 eV and no vibrational terms. r²SCAN relaxed the atoms to about 0.025 eV/Å, and ran climbing-image elastic bands to 0.06, at the one k-point (¼, ¼, ¼) and without the program's default test that a top has only one unstable direction. Its energies are single points with a search for lower electronic states, on a shifted 2×2×2 mesh, with a smooth cutoff centred on 510 eV, and are extrapolated to no smearing. PBEsol and RPBE have the same structures, scaled to the host's volume in that functional, with no relaxation or search of their own, so a very low barrier can come out negative. They start from r²SCAN's state, or for a foreign guest from V to Ni afresh, with a moment on it.", "search": "The learned potential PET-MAD-S 1.6 tried 24 random vacancies, each with up to three of its nearest like atoms. 24 stayed open at both ends of a hop with a barrier, and each took its easiest such hop. r²SCAN ran 12 of them for the host's own atom, and these are among those that it confirmed. So they aren't a fair sample of all its sites, and probably favour that atom over a guest. A guest starts from that atom's band. The potential also relaxed three bowed paths for it, and r²SCAN ran the lowest that went another way, if that was about as low. Other neighbours' hops, and the vacancy's way back round the guest, weren't tried.", "definitions": "The substitution energy is that of exchanging a host atom for the guest, with both elements as reservoirs. It and the binding count from any lower state to which the host relaxed once its atom was put back (host_settled_by_eV). A vacancy's formation energy is against its own element too. The binding is positive where the guest makes the vacancy cheaper to form. The barrier is the path's top over its start. The activation over the host's own atom is the guest's barrier, less that atom's on the same hop and less the binding. An element's reference is its crystal, relaxed in each functional: α-rhombohedral B; body-centred cubic W. A rate is (kT/h) exp(−barrier/kT), with that prefactor assumed, for a guest that is already at the start. It ignores the hop back, and so is no rate of diffusion. Neighbours lie within 0.45 Å of the sum of the two covalent radii. Charges and volumes are Bader's, and are null where the program warned of unstable basins at or beside the guest, and for Be, whose charges proved erratic. Moments are Hirshfeld's, and in a host that is otherwise no magnet a small one on the cell alone may be an artefact. atoms_near lists those within 3.6 Å of the guest, by their x, y and z from it in Å. band is at the one k-point, and gives each image's distance of the guest from its start in Å, and its energy in eV. Of the other bands, an unfinished one was usually stopped as too high, so its top is no saddle, and one to no well ends under 0.05 eV below its top. band's_warnings are the program's own codes. estimated_change_at_a_relaxed_volume_eV comes from the pressures and the bulk modulus, and isn't included in any value.", "lab_check": "This sort of host hasn't been checked. In metallic glasses, changes between guests in the main method's mean activation over the host's own atom missed those in measured activation energies of diffusion by 105% of their size.", "known_errors": "Sites differ, and one guest's barriers in one host scatter by a median 60% of their mean. A missed path leaves a barrier too high. Twice as many bowed paths from another seed moved 48 barriers by a mean of 0.000 eV (0.0% of their mean size). Going from the one k-point to the mesh moved 1309 barriers of voids and vacancies by a mean of 0.05 eV (5% of their mean size), and a 3×3×3 mesh then moved 16 voids' barriers by a mean of 0.02 eV (1% of their mean size). VASP's r²SCAN, on the same structures, differed from 23 barriers by a mean of 0.005 eV (0.5% of their mean size). The test of a top's order left 13 voids' barriers unchanged, 12 of them in metallic glasses. Three more, in trial cells of nitrides, gave no comparison, as the repeat found a lower start. No larger cell was tried.", "the_host": {"cells": "3 periodic cells with no surface, chosen from four or five for a low energy and no strong Bragg peak, though so small a cell can be partly ordered or demixed. Learned potentials quenched them from the melt (NEP89, under 1 GPa, at about 200 and 500 K/ps; PET-MAD-S 1.6 at about 300 K/ps), with springs to keep hot anions from pairing. The learned PET-MAD-S 1.6 annealed each briefly and kept whichever of 360 or more local disturbances, swaps of unlike atoms among them, lowered it, and r²SCAN relaxed it to about zero stress. Such a glass can still settle further, and a deposited film can be more porous, less pure or crystalline.", "atoms_in_a_cell": {"N": 56, "W": 56}, "in_r²SCAN_without_spin": {"density_g_cm3": 14.01, "one_cell's_rough_bulk_modulus_GPa": 280, "states_at_the_Fermi_level_per_eV_and_atom": 0.3, "mean_Bader_charges_e": {"N": -1.47, "W": 1.47}}}, "over_the_hops": {"on_W_sites": {"substitution_energy_eV": {"count": 4, "mean": {"r²SCAN": 0.32, "PBEsol": 0.66, "RPBE": 0.21}, "r²SCAN's_range": [-0.3, 1.03], "r²SCAN's_standard_error": 0.28, "methods'_agreement_beyond_0.05_eV": {"on_each_member's_sign": {"agree": 2, "disagree": 0, "too_close_to_tell": 2}, "on_each_pair's_order": {"agree": 6, "disagree": 0}}}, "binding_to_the_vacancy_eV": {"count": 2, "mean": {"r²SCAN": 0.31, "PBEsol": 0.43, "RPBE": 0.26}, "r²SCAN's_range": [-0.71, 1.33], "r²SCAN's_standard_error": 1.02, "methods'_agreement_beyond_0.05_eV": {"on_each_member's_sign": {"agree": 2, "disagree": 0}, "on_each_pair's_order": {"agree": 1, "disagree": 0}}}, "barrier_eV": {"count": 2, "mean": {"r²SCAN": 1.06, "PBEsol": 0.96, "RPBE": 0.99}, "r²SCAN's_range": [0.8, 1.32], "r²SCAN's_standard_error": 0.26, "methods'_agreement_beyond_0.05_eV": {"on_each_member's_sign": {"agree": 2, "disagree": 0}, "on_each_pair's_order": {"agree": 1, "disagree": 0}}}, "activation_over_the_host's_own_atom_eV": {"count": 1, "mean": {"r²SCAN": 1.18, "PBEsol": 0.99, "RPBE": 1.15}, "methods'_agreement_beyond_0.05_eV": {"on_each_member's_sign": {"agree": 1, "disagree": 0}}}}}, "hops": [{"hop": 1, "cell": 1, "between_sites_of": "W", "no_barrier": "From both sites the guest relaxed to within 1 Å of one place, so it makes no hop between them.", "left_the_site": "With no vacancy beside it, the guest slid 1.0 Å off the site.", "no_binding": "The guest's places with and without the vacancy are 2.1 Å apart, so the difference between two sites would count as binding.", "doubts": ["At the start, the guest lies over 1 Å from its place in the hop of the host's own atom."], "substitution_energy_eV": {"r²SCAN": 1.03, "PBEsol": 1.55, "RPBE": 0.81}, "barrier_of_the_host's_own_atom_eV": {"r²SCAN": 0.86, "PBEsol": 0.86, "RPBE": 0.79}, "vacancy's_formation_energy_with_no_guest_eV": {"PBEsol": 2.28, "RPBE": 1.37}, "in_r²SCAN": {"with_no_vacancy": {"distance_from_the_site_Å": 1.0, "neighbours": {"N": {"count": 1, "shortest_Å": 1.39, "mean_Å": 1.39}, "W": {"count": 4, "shortest_Å": 2.2, "mean_Å": 2.41}}, "charge_e": 0.55, "volume_Å³": 7.8, "moment_μB": 0.0}, "at_the_start": {"neighbours": {"N": {"count": 3, "shortest_Å": 1.41, "mean_Å": 1.45}, "W": {"count": 1, "shortest_Å": 2.88, "mean_Å": 2.88}}, "charge_e": 2.28, "volume_Å³": 1.9, "moment_μB": 0.0, "atoms_near": "N -0.06 -0.46 1.33; N 1.09 0.79 -0.57; N -1.13 -0.27 -0.91; N -1.09 2.37 -0.69; N 2.35 -1.38 0.66; W 0.33 1.89 -2.14; W 1.84 -0.24 2.36; W -2.46 1.00 -1.43; W 3.02 0.58 -0.02; N -0.93 -2.92 -0.42; W -0.62 -1.50 2.84; W -2.06 -1.90 -1.69; N 0.50 1.00 3.21; W -2.39 2.34 0.93; W 0.62 -1.43 -3.12; N 2.15 -1.98 -2.10"}}}, {"hop": 2, "cell": 1, "between_sites_of": "W", "left_the_site": "With no vacancy beside it, the guest slid 1.5 Å off the site.", "doubts": ["At the start, the guest lies over 1 Å from its place in the hop of the host's own atom."], "barrier_eV": {"r²SCAN": 1.32, "PBEsol": 1.16, "RPBE": 1.24}, "end_over_start_eV": {"r²SCAN": -0.86, "PBEsol": -1.12, "RPBE": -0.92}, "substitution_energy_eV": {"r²SCAN": 0.12, "PBEsol": 0.5, "RPBE": -0.04}, "binding_to_the_vacancy_eV": {"r²SCAN": -0.71, "PBEsol": -0.61, "RPBE": -0.64}, "activation_over_the_host's_own_atom_eV": {"r²SCAN": 1.18, "PBEsol": 0.99, "RPBE": 1.15}, "barrier_of_the_host's_own_atom_eV": {"r²SCAN": 0.85, "PBEsol": 0.78, "RPBE": 0.73}, "vacancy's_formation_energy_with_no_guest_eV": {"r²SCAN": 1.59, "PBEsol": 1.97, "RPBE": 1.27}, "log10_of_the_hop's_rate_per_s": {"100 °C": {"r²SCAN": -4.9, "PBEsol": -2.8, "RPBE": -3.8, "spread": 2.1}, "400 °C": {"r²SCAN": 3.3, "PBEsol": 4.5, "RPBE": 3.9, "spread": 1.2}}, "in_r²SCAN": {"with_no_vacancy": {"distance_from_the_site_Å": 1.5, "neighbours": {"N": {"count": 2, "shortest_Å": 1.4, "mean_Å": 1.4}, "W": {"count": 3, "shortest_Å": 2.23, "mean_Å": 2.61}}, "charge_e": 1.68, "volume_Å³": 4.9, "moment_μB": 0.0}, "at_the_start": {"neighbours": {"N": {"count": 2, "shortest_Å": 1.36, "mean_Å": 1.38}, "W": {"count": 2, "shortest_Å": 2.32, "mean_Å": 2.55}}, "charge_e": 1.84, "volume_Å³": 4.8, "moment_μB": 0.0, "atoms_near": "N -0.92 -0.98 0.19; N 1.30 0.36 0.39; W 0.27 2.26 0.45; W 2.04 1.39 -1.28; W -1.93 -0.92 1.98; N 0.07 -0.95 2.82; W 2.08 -0.53 2.08; N 0.16 1.99 2.36; W -1.09 -3.00 -0.10; N 2.55 -0.56 -2.07; N -1.48 3.00 -0.19; N -0.97 -1.51 -2.88; N -3.07 0.70 -1.28; N 2.53 -2.27 1.03; N -3.19 0.58 1.54"}, "at_the_top": {"neighbours": {"N": {"count": 1, "shortest_Å": 1.32, "mean_Å": 1.32}, "W": {"count": 2, "shortest_Å": 2.14, "mean_Å": 2.32}}, "charge_e": 0.92, "volume_Å³": 8.2, "moment_μB": 0.0, "atoms_near": "N -0.06 -1.31 0.15; W 1.10 1.76 0.55; N -2.08 0.62 -1.11; N 2.41 0.18 0.46; W -0.96 -1.02 2.06; N -0.56 2.77 -0.06; N -2.34 0.42 1.68; N 0.00 -1.69 -2.78; N 1.02 -1.12 2.89; W -0.20 -3.27 0.04; N 1.24 1.88 2.49; W 0.34 2.68 -2.01; W 3.02 1.15 -1.12; N -2.05 -2.60 -1.14; W -2.29 2.57 -1.04"}, "moving_most_across_the_top": "the guest", "at_the_end": {"neighbours": {"N": {"count": 4, "shortest_Å": 1.5, "mean_Å": 1.59}, "W": {"count": 2, "shortest_Å": 2.66, "mean_Å": 2.76}}, "charge_e": 2.26, "volume_Å³": 1.7, "moment_μB": 0.0}, "jump_Å": 2.51, "neighbours_left_behind": 3, "other_atoms_that_moved_over_1_Å": [], "band": [[0.0, 0.0], [0.4, 0.7], [1.0, 1.37], [1.6, 0.76], [1.8, 0.4], [2.1, 0.14], [2.0, 0.34], [2.2, -0.75], [2.5, -0.95]], "moved_with_spin": false, "rise_in_the_cell's_pressure_from_start_to_top_GPa": -0.23, "estimated_change_at_a_relaxed_volume_eV": {"barrier": 0.0}}}, {"hop": 3, "cell": 2, "between_sites_of": "W", "no_binding": "The guest's places with and without the vacancy are 1.2 Å apart, so the difference between two sites might count as binding.", "barrier_eV": {"r²SCAN": 0.8, "PBEsol": 0.75, "RPBE": 0.75}, "end_over_start_eV": {"r²SCAN": -0.34, "PBEsol": -0.42, "RPBE": -0.29}, "substitution_energy_eV": {"r²SCAN": 0.41, "PBEsol": 0.61, "RPBE": 0.43}, "barrier_of_the_host's_own_atom_eV": {"r²SCAN": 1.75, "PBEsol": 1.77, "RPBE": 1.7}, "vacancy's_formation_energy_with_no_guest_eV": {"r²SCAN": 1.21, "PBEsol": 1.61, "RPBE": 0.85}, "log10_of_the_hop's_rate_per_s": {"100 °C": {"r²SCAN": 2.0, "PBEsol": 2.7, "RPBE": 2.8, "spread": 0.8}, "400 °C": {"r²SCAN": 7.1, "PBEsol": 7.5, "RPBE": 7.5, "spread": 0.4}}, "in_r²SCAN": {"with_no_vacancy": {"distance_from_the_site_Å": 0.4, "neighbours": {"N": {"count": 4, "shortest_Å": 1.57, "mean_Å": 1.6}, "W": {"count": 2, "shortest_Å": 2.65, "mean_Å": 2.74}}, "charge_e": 2.23, "volume_Å³": 1.7, "moment_μB": 0.0}, "at_the_start": {"neighbours": {"N": {"count": 3, "shortest_Å": 1.44, "mean_Å": 1.48}, "W": {"count": 2, "shortest_Å": 2.65, "mean_Å": 2.78}}, "charge_e": 2.28, "volume_Å³": 2.0, "moment_μB": 0.0, "atoms_near": "N -1.39 -0.31 0.19; N 0.56 1.36 -0.25; N 1.19 -0.91 0.20; W 2.54 0.77 0.04; N -0.54 1.25 2.50; W 0.16 2.59 1.32; W 1.19 -2.61 -1.03; N 0.04 -2.04 2.33; W -2.90 -1.15 0.67; W 1.81 -1.34 2.29; N -0.36 0.14 -3.28; N 2.12 0.56 2.75; N -0.30 -3.52 -0.40"}, "at_the_top": {"neighbours": {"N": {"count": 2, "shortest_Å": 1.33, "mean_Å": 1.38}, "W": {"count": 1, "shortest_Å": 2.78, "mean_Å": 2.78}}, "charge_e": 2.15, "volume_Å³": 3.0, "moment_μB": 0.0, "atoms_near": "N -1.22 -0.46 0.26; N 0.94 1.06 -0.16; N 1.75 -1.32 0.32; W 0.57 2.32 1.42; N -0.11 0.98 2.61; W 2.90 0.41 0.14; N 0.07 -0.14 -3.19; W -2.68 -1.56 0.80; N 0.47 -2.34 2.41; W 1.61 -2.87 -0.90; N -1.76 2.73 -1.12; N -2.29 -2.56 -0.82"}, "moving_most_across_the_top": "the guest", "at_the_end": {"neighbours": {"N": {"count": 3, "shortest_Å": 1.44, "mean_Å": 1.48}, "W": {"count": 1, "shortest_Å": 2.59, "mean_Å": 2.59}}, "charge_e": 2.24, "volume_Å³": 2.1, "moment_μB": 0.0}, "jump_Å": 1.9, "neighbours_left_behind": 2, "other_atoms_that_moved_over_1_Å": [], "band": [[0.0, 0.0], [0.2, 0.2], [0.5, 0.83], [1.0, 0.63], [1.3, 0.79], [1.8, -0.07], [1.9, -0.25]], "other_bands'_tops_eV": ["0.86"], "moved_with_spin": false, "rise_in_the_cell's_pressure_from_start_to_top_GPa": 0.05, "estimated_change_at_a_relaxed_volume_eV": {"barrier": 0.0}}}, {"hop": 4, "cell": 3, "between_sites_of": "W", "no_barrier": "From both sites the guest relaxed to within 1 Å of one place, so it makes no hop between them.", "left_the_site": "With no vacancy beside it, the guest slid 1.1 Å off the site.", "doubts": ["At the start, the guest lies over 1 Å from its place in the hop of the host's own atom."], "substitution_energy_eV": {"r²SCAN": -0.3, "PBEsol": -0.02, "RPBE": -0.34}, "binding_to_the_vacancy_eV": {"r²SCAN": 1.33, "PBEsol": 1.47, "RPBE": 1.16}, "barrier_of_the_host's_own_atom_eV": {"r²SCAN": 1.4, "PBEsol": 1.37, "RPBE": 1.48}, "vacancy's_formation_energy_with_no_guest_eV": {"r²SCAN": 0.33, "PBEsol": 0.96, "RPBE": -0.12}, "in_r²SCAN": {"with_no_vacancy": {"distance_from_the_site_Å": 1.1, "neighbours": {"N": {"count": 3, "shortest_Å": 1.43, "mean_Å": 1.47}, "W": {"count": 2, "shortest_Å": 2.38, "mean_Å": 2.57}}, "charge_e": 2.22, "volume_Å³": 2.0, "moment_μB": 0.0}, "at_the_start": {"neighbours": {"N": {"count": 3, "shortest_Å": 1.44, "mean_Å": 1.46}, "W": {"count": 1, "shortest_Å": 2.9, "mean_Å": 2.9}}, "charge_e": 2.29, "volume_Å³": 1.9, "moment_μB": 0.0, "atoms_near": "N 0.95 -0.54 -0.93; N 0.53 0.88 1.05; N -1.43 -0.23 -0.28; W 0.93 2.75 0.06; N 1.29 -1.55 2.22; N -1.20 2.79 0.01; W -2.60 1.43 -0.81; W 2.34 0.19 2.04; W 0.59 -1.49 -2.67; W -2.09 -1.13 -2.04; W 2.93 -0.42 -1.14; N -1.52 -2.24 1.71; N 0.46 2.33 -2.21; W 0.02 1.62 2.93; N -0.77 -2.76 -1.75; W -3.02 -1.00 1.09; N 1.15 -3.38 0.31"}}}], "run_times": ["r²SCAN relaxations and elastic bands in our DFT code, for a hop into a vacancy, 8 runs (111 atoms): 19 to 55 s each on one H200.", "searches for lower electronic states, and single points in r²SCAN, PBEsol and RPBE, in our DFT code, 13 runs (111 to 112 atoms): 27 to 101 s each on one H200.", "a search for paths on the learned potential PET-MAD-S 1.6, 4 runs (111 atoms): 112 to 873 s each on 4 vCPUs (AMD EPYC).", "r²SCAN relaxations in our DFT code, of a guest on the host's site, 4 runs (112 atoms): 204 to 361 s each on 8 vCPUs (AMD EPYC).", "r²SCAN relaxation of an element's crystal in our DFT code, 2 runs (1 to 12 atoms): 8 to 9 s each on 8 vCPUs (AMD EPYC).", "PBEsol relaxation of an element's crystal in our DFT code, 2 runs (1 to 12 atoms): 7 s each on 8 vCPUs (AMD EPYC).", "RPBE relaxation of an element's crystal in our DFT code, 2 runs (1 to 12 atoms): 7 to 8 s each on 8 vCPUs (AMD EPYC).", "searches for lower electronic states, and single points in r²SCAN, PBEsol and RPBE, in our DFT code, 2 runs (112 atoms): 30 to 36 s each on one H100."]}